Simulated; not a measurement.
{"formula": "Cs3TlCr2Br9", "space_group": "P-3m1", "property": "altermagnetism and spin splitting", "method": {"name": "r²SCAN+U+rVV10 (U = 1 eV on Cr)", "program": "dft", "known_error": "Its classing of a given order agreed with a second analysis for all 137 antiferromagnets in our tests, so it is as sure as the calculated order and structure."}, "notes": ["These values belong to the calculated collinear order, which may well not be the real one, and another order would have others.", "The values leave out spin–orbit coupling.", "The remaining notes are on the crystal's structure and ground state.", "r²SCAN+U+rVV10 can choose the wrong magnetic order, or give one to a crystal that really has none."], "caution": "The crystal's structure or ground state is in some doubt; see the notes after the results.", "values": {"is_altermagnet": false, "largest_spin_moment_within_a_sphere_μB": 3.31}, "structure": {"cell": {"a": 7.689, "c": 9.673}, "sites": [["Cs", "1a", 0, 0, 0], ["Cs", "2d", "1/3", "2/3", 0.3349], ["Tl", "1b", 0, 0, 0.5], ["Cr", "2d", "1/3", "2/3", 0.8468], ["Br", "3e", 0.5, 0, 0], ["Br", "6i", 0.1785, 0.8215, 0.6952]], "relaxed_in": "r²SCAN+U+rVV10 (U = 1 eV on Cr)", "starting_structure": "a calculated one from the Alexandria database"}, "ground_state": {"method": "r²SCAN+U+rVV10", "program": "dft", "energy_above_hull_meV_per_atom": 45, "magnetic_order": "antiferromagnetic"}, "notes_on_the_results": {"notes": ["In the calculated order, spins are opposed in 1/3 of the Cr–Cr pairs at 5.34 Å and in 2/3 at 7.69 Å. The real crystal's pattern can be another.", "It isn't an altermagnet, since a translation takes one spin's atoms to the other's, which makes the two spins' bands the same at every k-point. None of the orders that were searched is one.", "The remaining notes are on the crystal's structure and ground state.", "In its magnetic order, a distortion strains the crystal by up to 0.9% and shifts atoms by up to 0.03 Å, which is averaged out in the structure that is given.", "The ground state's Fermi level lies about 0.6 eV above a gap of about 0.8 eV, with 2 electrons between them for every 30 atoms.", "The crystal comes out as a metal with its U, which suits insulators: a U favours moments, and an order of charges or orbitals that would open a gap can be missed."]}}